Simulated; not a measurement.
{"material": "amorphous Si₈₄Sr₁₆ oxide", "family": "silicate glasses and oxynitrides", "design": {"base": "Si", "second": "Sr", "second_percent": 16, "third": null, "third_percent": 0, "fourth": null, "fourth_percent": 0, "nitrogen": 0}, "nominal_atomic_percent": {"O": 64.79, "Si": 29.58, "Sr": 5.63}, "method": "One cell of this glass, which learned potentials quenched from the melt and DFT then relaxed. One cell's values scatter about the glass's. Springs kept the hot anions from pairing. So fast a quench leaves more disorder than a real glass has, and the composition may really crystallise or unmix. VASP then calculated the cells in r²SCAN+rVV10 at one k-point, without spin. A cell counts as relaxed if no force is over 0.15 eV/Å. A learned potential proposes how the ions follow a strain or a field, and directions in which it slides are pinned. That can leave one cell's modulus a fifth too high. The moduli are Voigt's averages, an upper bound. Neighbours are counted within 1.32 times the cation's usual distance to its three nearest anions, and their means are over the cations. The mean bond length averages each kind of bond's median. The formation energy is from the elements' crystals and molecules, whose runs had their own cutoff and k-meshes, with no correction. The electrons' responses are plain r²SCAN's. The spectrum is of independent electrons on a finer mesh, with the empty bands raised by HSE06's shift. Tauc's line is fitted where α is 30,000 to 200,000 per cm, and no gap is given where it ends well below the cells' lowest transitions. The index is at 633 nm, from ε∞ in a finite field, with that spectrum's dispersion.", "check_against_measurements": {"summary": "Against measurements on dense films and bulk glasses of oxides and oxynitrides, this method's mean error, and its root-mean-square error in a change, were: density 1% low and 5% (45 cases); Young's modulus 18% low and 21% (29 cases); index 1% high and 3% (34 cases); dielectric constant κ 3% low and 37% (76 cases); Tauc gap 13% low and 23% (31 cases, and 1 with no value). Over amorphous materials of all sorts, they were 1% high and 2% for 50 bond lengths, and 1% high and 13% for 53 coordination numbers. No formation energy or thermal conductivity was compared.", "properties": {"density": {"bar": "met", "least_change_taken_as_resolved": "12%"}, "Young's modulus": {"bar": "missed, with an error in a change of 21% (23% among films), against a bar of 11% and 64% for predicting no change", "least_change_taken_as_resolved": "26%"}, "refractive index": {"bar": "missed, with an error in a change of 4.1% among films, against a bar of 3.5% and 19% for predicting no change", "least_change_taken_as_resolved": "7%"}, "dielectric constant κ": {"bar": "missed, with an error in a change of 37% (45% among films), against a bar of 15% and 90% for predicting no change", "least_change_taken_as_resolved": "57%"}, "Tauc gap": {"bar": "missed, with an error in a change of 23%, against a bar of 9% and 39% for predicting no change", "least_change_taken_as_resolved": "26%"}, "mean bond length": {"bar": "missed, with an error in a change of 2.7% among films, against a bar of 2% and 22% for predicting no change", "least_change_taken_as_resolved": "4%"}, "mean coordination number": {"bar": "missed, with an error in a change of 13% (15% among films), against a bar of 10% and 69% for predicting no change", "least_change_taken_as_resolved": "17%"}}}, "atoms_in_the_cell": {"O": 66, "Si": 30, "Sr": 6}, "density_g_per_cm3": 2.708, "youngs_modulus_gpa": 67.563, "mean_coordination": 4.306, "mean_bond_length_angstrom": 1.85, "formation_energy_ev_per_atom": -3.016, "static_dielectric_constant": 6.152, "refractive_index": 1.531, "tauc_gap_ev": 6.37, "bulk_modulus_gpa": 32.711, "shear_modulus_gpa": 29.229, "electronic_dielectric_constant": 2.315, "hse06_gap_between_levels_at_gamma_ev": 5.322, "failures": [], "structure_from_the_learned_potential": {"cubic_cell_side_angstrom": 11.448, "positions_angstrom": {"O": [[4.079, 0.881, 10.47], [10.371, 3.872, 3.949], [7.631, 7.353, 6.986], [2.828, 6.732, 7.029], [7.876, 0.022, 2.33], [3.396, 4.239, 3.23], [5.964, 4.602, 2.394], [11.337, 0.86, 1.55], [3.444, 7.196, 11.062], [10.653, 8.603, 10.406], [9.374, 5.699, 6.004], [3.409, 9.639, 6.359], [2.103, 8.772, 4.055], [8.952, 9.718, 8.609], [7.524, 4.22, 0.468], [1.955, 0.843, 8.863], [6.741, 6.684, 0.927], [1.787, 9.208, 10.815], [4.95, 2.256, 2.214], [11.171, 0.677, 10.337], [3.982, 11.434, 1.418], [3.918, 2.405, 8.314], [1.052, 7.636, 8.856], [6.115, 5.704, 5.041], [5.518, 8.051, 5.494], [3.057, 0.92, 3.568], [5.751, 9.163, 7.715], [4.077, 4.448, 6.76], [8.778, 2.327, 7.226], [8.346, 4.92, 8.251], [6.648, 3.717, 6.75], [6.784, 9.241, 1.094], [2.886, 1.981, 5.941], [8.978, 7.979, 1.708], [1.181, 4.65, 4.942], [5.555, 3.16, 4.478], [4.737, 7.075, 3.138], [7.264, 2.76, 9.293], [1.515, 11.125, 5.336], [0.433, 10.194, 8.698], [5.323, 6.558, 7.779], [9.384, 2.12, 0.192], [9.7, 8.857, 4.127], [7.991, 4.043, 4.456], [10.953, 3.441, 6.473], [4.335, 11.272, 8.155], [4.965, 5.033, 11.415], [9.479, 6.203, 3.502], [8.784, 10.549, 0.07], [2.361, 4.822, 0.22], [0.378, 3.063, 0.064], [10.552, 3.08, 9.059], [0.942, 4.132, 2.357], [9.642, 7.173, 8.441], [10.976, 0.914, 7.65], [3.485, 5.342, 9.234], [0.376, 6.011, 6.987], [6.329, 0.117, 0.081], [4.427, 9.702, 11.042], [1.789, 3.801, 7.476], [8.184, 7.844, 10.582], [1.0, 8.616, 6.413], [3.45, 8.828, 8.857], [2.551, 2.266, 1.25], [0.847, 2.087, 4.26], [7.323, 7.647, 3.721]], "Si": [[0.712, 4.504, 6.513], [8.878, 7.72, 3.355], [5.869, 7.111, 4.198], [3.938, 5.754, 7.73], [3.201, 3.11, 7.058], [3.584, 1.376, 2.118], [1.628, 3.554, 0.975], [2.065, 1.146, 4.8], [2.085, 9.532, 5.412], [3.316, 8.697, 10.475], [3.573, 5.573, 10.843], [7.686, 3.387, 7.933], [4.733, 11.232, 0.017], [4.83, 3.662, 3.089], [0.518, 3.614, 3.834], [10.926, 1.652, 0.251], [10.353, 2.481, 7.639], [7.479, 10.724, 0.982], [6.538, 4.182, 5.225], [0.429, 0.37, 8.933], [4.228, 9.727, 7.739], [7.666, 7.955, 0.692], [6.313, 5.134, 0.887], [0.622, 8.932, 9.722], [3.563, 0.983, 8.962], [6.066, 7.754, 6.966], [9.322, 4.975, 4.528], [1.336, 7.278, 7.317], [8.752, 6.252, 7.414], [9.258, 8.448, 9.519]], "Sr": [[2.563, 6.505, 3.27], [9.414, 4.357, 10.592], [10.3, 10.305, 2.021], [8.385, 0.653, 9.731], [7.785, 2.425, 2.119], [10.108, 9.66, 6.454]]}}, "structure_relaxed_by_dft": {"cubic_cell_side_angstrom": 11.412, "positions_angstrom": {"O": [[4.117, 0.881, 10.428], [10.318, 3.834, 3.929], [7.618, 7.36, 6.962], [2.793, 6.72, 6.983], [7.913, 11.405, 2.373], [3.343, 4.186, 3.226], [5.896, 4.606, 2.391], [11.333, 0.855, 1.571], [3.492, 7.152, 11.019], [10.632, 8.61, 10.391], [9.353, 5.706, 5.969], [3.367, 9.558, 6.31], [2.008, 8.738, 4.019], [8.964, 9.747, 8.569], [7.537, 4.194, 0.54], [1.931, 0.94, 8.897], [6.703, 6.659, 0.873], [1.813, 9.15, 10.821], [4.935, 2.221, 2.236], [11.116, 0.647, 10.328], [3.965, 11.367, 1.407], [3.935, 2.426, 8.285], [1.044, 7.598, 8.851], [6.051, 5.709, 5.048], [5.549, 8.086, 5.441], [3.03, 0.874, 3.564], [5.713, 9.168, 7.679], [4.043, 4.449, 6.688], [8.727, 2.323, 7.218], [8.347, 4.933, 8.224], [6.613, 3.734, 6.764], [6.774, 9.213, 1.11], [2.874, 1.954, 5.932], [8.966, 7.923, 1.658], [1.153, 4.637, 4.924], [5.515, 3.16, 4.49], [4.675, 7.062, 3.127], [7.274, 2.8, 9.324], [1.469, 11.081, 5.338], [0.511, 10.174, 8.688], [5.296, 6.565, 7.721], [9.365, 2.116, 0.226], [9.659, 8.825, 4.08], [7.941, 4.055, 4.455], [10.897, 3.418, 6.455], [4.215, 11.247, 8.08], [4.983, 4.961, 11.335], [9.481, 6.168, 3.457], [8.784, 10.502, 0.088], [2.385, 4.787, 0.208], [0.404, 3.03, 0.038], [10.507, 3.042, 9.049], [0.918, 4.102, 2.33], [9.638, 7.198, 8.403], [10.941, 0.897, 7.628], [3.475, 5.32, 9.176], [0.344, 5.975, 6.993], [6.34, 0.13, 0.131], [4.467, 9.67, 10.976], [1.773, 3.774, 7.458], [8.144, 7.857, 10.51], [0.947, 8.584, 6.401], [3.424, 8.786, 8.823], [2.551, 2.233, 1.247], [0.832, 2.071, 4.262], [7.297, 7.555, 3.643]], "Si": [[0.692, 4.478, 6.498], [8.854, 7.677, 3.305], [5.831, 7.098, 4.165], [3.917, 5.75, 7.673], [3.192, 3.104, 7.028], [3.572, 1.337, 2.122], [1.64, 3.526, 0.963], [2.045, 1.124, 4.798], [2.026, 9.482, 5.39], [3.344, 8.656, 10.445], [3.594, 5.531, 10.784], [7.663, 3.406, 7.941], [4.752, 11.195, 0.021], [4.794, 3.638, 3.092], [0.507, 3.591, 3.813], [10.906, 1.639, 0.269], [10.305, 2.457, 7.622], [7.489, 10.686, 1.018], [6.49, 4.19, 5.236], [0.433, 0.381, 8.925], [4.176, 9.695, 7.693], [7.638, 7.929, 0.659], [6.295, 5.102, 0.886], [0.648, 8.909, 9.712], [3.546, 1.014, 8.942], [6.054, 7.765, 6.924], [9.29, 4.961, 4.506], [1.299, 7.251, 7.303], [8.748, 6.267, 7.386], [9.247, 8.468, 9.477]], "Sr": [[2.512, 6.474, 3.263], [9.385, 4.347, 10.578], [10.349, 10.219, 1.97], [8.408, 0.683, 9.743], [7.799, 2.399, 2.16], [10.048, 9.717, 6.384]]}}, "run_times": ["melt and quench on the learned potential PET-MAD-S 1.6 (with VASP's single points, to correct its pressure), 6 runs (99 to 102 atoms): 6,354 to 8,133 s each on 4 vCPUs (AMD EPYC).", "r²SCAN+rVV10 relaxation in VASP, 6 runs (99 to 102 atoms): 278 to 2,191 s each on 16 vCPUs (AMD EPYC, Intel Xeon).", "r²SCAN response to a field in VASP, 4 runs (99 to 102 atoms): 876 to 2,063 s each on 16 vCPUs (AMD EPYC, Intel Xeon).", "r²SCAN+rVV10 force constants in VASP, 4 runs (99 to 102 atoms): 522 to 1,499 s each on 16 vCPUs (AMD EPYC).", "r²SCAN+rVV10 elastic constants in VASP, 6 runs (99 to 102 atoms): 697 to 1,445 s each on 16 vCPUs (AMD EPYC, Intel Xeon).", "HSE06 levels in VASP, 4 runs (99 to 102 atoms): 165 to 234 s each on 16 vCPUs (AMD EPYC).", "r²SCAN optical spectrum in VASP, 4 runs (99 to 102 atoms): 609 to 778 s each on 16 vCPUs (AMD EPYC).", "r²SCAN response to a field in VASP (again, by damped steps, as the Born charges had missed their sum rule), 2 runs (99 to 102 atoms): 2,618 to 2,624 s each on 16 vCPUs (AMD EPYC)."]}